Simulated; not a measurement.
{"formula": "Cd2TeS", "space_group": "P-4m2", "property": "lattice thermal conductivity", "of": {"temperature_K": 600}, "method": {"name": "the phonons' Boltzmann equation with three-phonon, four-phonon and isotope scattering, and wave-like tunnelling between branches, on forces from r²SCAN+rVV10", "program": "The DFT code, phono3py 4.13 and FourPhonon 1.3, with our own scripts for the force constants", "known_error": "In our tests near 300 K, some in PBEsol, crystals that were too anharmonic for this method or had imaginary modes came out at 0.3 to 4 times the measured value."}, "notes": ["Te and S are ordered here on sites with like surroundings, over which a real sample may mix them at random. The conductivity is the ordered model's. Scattering by disorder is left out, so the disordered alloy's may be several times lower, above all where it mixes unlike masses.", "Wavevectors q are in the reciprocal axes of the conventional cell.", "The values leave out spin–orbit coupling.", "The remaining notes are on the crystal's structure and ground state.", "Without spin–orbit coupling, a narrow gap in r²SCAN+rVV10 of a compound of Sb, Te, Hg or Tl can be too wide as well as too narrow.", "With spin–orbit coupling a gap in r²SCAN+rVV10 is usually too narrow, so it needn't be nearer the real one than the gap without."], "caution": "Some of these results are doubtful; see the notes after them.", "values": {"conductivity_W_per_m_K": null}, "structure": {"cell": {"a": 4.388, "c": 6.136}, "sites": [["Cd", "2g", 0, 0.5, 0.2806], ["Te", "1a", 0, 0, 0], ["S", "1c", 0.5, 0.5, 0.5]], "relaxed_in": "r²SCAN+rVV10", "starting_structure": "a calculated one from the Open Quantum Materials Database"}, "ground_state": {"method": "r²SCAN+rVV10", "program": "dft", "energy_above_hull_meV_per_atom": 39, "magnetic_order": "none"}, "notes_on_the_results": {"notes": ["The conductivity isn't settled, since in displacements as large as thermal motion's at 600 K the cubic forces are 34.8% of the harmonic ones, and we trust force constants of the lattice at rest only up to 30%. Its phonons' widths are on average 5.9% of their frequencies. The fitted force constants give no imaginary phonon.", "The solution itself came to 1.51 W/(m K), as a mean over directions. That and the figures below may be far off, and count as no values. In our tests, crystals that were too anharmonic mostly came out at 0.4 to 0.9 times their measured conductivities, but CuI at 4 times. The force constants were fitted to the forces in 128 randomly displaced supercells, with Born charges found by perturbation theory with r²SCAN.", "By direction, the solution came to 1.61 W/(m K) in the plane of a and b, and 1.30 along c.", "The heat capacity is 1.39 MJ/(m³ K). In displacements as large as classical thermal motion's, the cubic forces are 35% of the harmonic ones. The strongest bonds set that figure, which says little of a loosely held atom. Over all the modes, most of which carry little heat, the phonons' widths are on average 5.9% of their frequencies, and would be 3.0% without four-phonon scattering. Four-phonon collisions make 44% of the scattering of those that carry the heat.", "Half of the heat is carried by phonons below 24 cm⁻¹, and nine tenths below 72, in a spectrum that reaches 275 and whose widest gap runs from 171 to 233. Half is carried by free paths of over 28 nm, in modes that hold 0.95% of the heat capacity. Half is carried by phonons that are faster than 1.6 km/s, and half by those that live longer than 17 ps. These medians follow whichever modes still carry the heat, so more scattering can raise them.", "By frequency, in steps of 10 cm⁻¹ from zero, the shares of the heat are 12, 23, 24, 12, 9, 7, 3, 2, 2 and 2%, with 5% above 100. By branch, counted from the lowest at each wavevector, the first 6 carry 23, 31, 23, 7, 13 and 1%, and the other 6 together 1%.", "These are the 8 modes with the largest shares of the heat on this mesh of 3,757 wavevectors, each with its number of equivalent wavevectors, its frequency, speed and lifetime, and their joint share: branch 3 at q = (1/17, 0, 0), ×4, 17 cm⁻¹, 3.7 km/s, 73 ps, 5.0%; branch 3 at q = (1/17, 0, 1/13), ×8, 24 cm⁻¹, 3.7 km/s, 27 ps, 3.1%; branch 2 at q = (1/17, 0, 0), ×4, 9 cm⁻¹, 2.0 km/s, 140 ps, 2.9%; branch 2 at q = (2/17, 1/17, 1/13), ×16, 19 cm⁻¹, 2.1 km/s, 41 ps, 2.3%; branch 2 at q = (1/17, 0, 1/13), ×8, 9 cm⁻¹, 1.5 km/s, 120 ps, 2.3%; branch 3 at q = (1/17, 1/17, 0), ×4, 22 cm⁻¹, 3.4 km/s, 43 ps, 2.1%; branch 2 at q = (1/17, 1/17, 0), ×4, 12 cm⁻¹, 1.8 km/s, 140 ps, 2.0%; branch 3 at q = (0, 0, 1/13), ×2, 14 cm⁻¹, 3.3 km/s, 77 ps, 2.0%. The modes nearest Γ also stand for the longer waves that the mesh misses, so their shares, and those of the lowest frequencies, depend on the mesh. The four-phonon rates are sampled at random, so the lifetime and share of a mode that is scattered mostly that way can be far off.", "It would be 100% higher without four-phonon scattering, the same with one isotope of each element, and 2% lower by relaxation times, which treat every collision as resisting the flow. The rise without four-phonon scattering is more than those collisions' share suggests, partly since it rests on modes with little other scattering, which are sampled coarsely. Tunnelling between modes gives 6% of it, or 0.09 W/(m K), which is left out of the shares of the heat above. Our own correction for the longest sound waves, which phono3py's mesh samples poorly, gives 11% of the conductivity. In grains of 100 nm, whose walls scatter every phonon, it is 1.06 W/(m K), or 70% as much. Of the heat in those grains, tunnelling aside, half is carried below 34 cm⁻¹ and nine tenths below 89, and the lowest three branches carry 68%. With the bulk crystal's tunnelling, the conductivity within such a grain is 1.16 W/(m K) along a, 1.16 along b and 0.87 along c. Tunnelling isn't calculated again for the mean values without four-phonon scattering, with one isotope of each element and in grains, but is held at 0.09 W/(m K).", "By the fitted force constants, the lowest optical mode at Γ is 41 cm⁻¹, moving the atoms mostly perpendicular to c, with 77% of its kinetic energy on Cd and 15% on Te; and the lowest mode of the waves that double the cell, at R, is 27 cm⁻¹, moving the atoms mostly perpendicular to c, with 50% of its kinetic energy on Cd and 50% on Te. Under 40 cm⁻¹ the fit can be off by tens of cm⁻¹, and can hide a weak instability.", "At 600 K its phonons are strongly damped. Heat then also shifts their frequencies, which is left out, and can change the value by a third or more.", "A separate calculation of its harmonic spectrum, by frozen waves, found no imaginary mode at its own wavevectors.", "The remaining notes are on the crystal's structure and ground state.", "Another structure of this formula, one from Alexandria in space group I-42d, lies 19 meV per atom below the crystal."]}, "run_times": {"this_property": ["Drawing of randomly displaced supercells: 1 s on 4 vCPUs (Intel Xeon).", "r²SCAN+rVV10 single point, 78 runs: from 8 s (24 atoms, 12 k-points) to 47 s (32 atoms, 3×3×3 k-mesh) on 16 vCPUs, summing to 19 min.", "r²SCAN+rVV10 single point, 54 runs: from 12 s (16 atoms, 2×2×2 k-mesh) to 32 s (24 atoms, 9 k-points) on 4 vCPUs (AMD EPYC), summing to 19 min.", "r²SCAN DFPT permittivity and Born charges with their ground state (4 atoms, 245 k-points, 700-point k-mesh for the density and further k-points of its own for the field's response): 52 s on 4 vCPUs (AMD EPYC).", "phono3py and FourPhonon, phonon Boltzmann transport with three-phonon scattering and randomly sampled four-phonon processes, after a fit of force constants to given forces (4 atoms, 3,757 three-phonon q-points): 2.7 min on 16 vCPUs (AMD EPYC).", "Together these used 7.0 vCPU-hours."]}}